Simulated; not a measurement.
{"formula": "Ba2VO4", "space_group": "P2_1/c", "property": "band gap and magnetic moments under pressure", "method": {"name": "r²SCAN+U (U = 1 eV on V), from cells of slightly less and more volume with the shape and atoms relaxed, at 0 K", "program": "dft", "known_error": "In our tests of r²SCAN on nine mostly stiff crystals without moments, the gap's dE/d ln V was on average 1.0 eV from the measured one and its dE/dP 7 meV per GPa, though a soft crystal's error per GPa can be many times that, and those tests say nothing of a magnet's slopes."}, "notes": ["The remaining notes are on the crystal's structure and ground state.", "r²SCAN+U can choose the wrong magnetic order, or give one to a crystal that really has none.", "A U can give moments to a compound with one d electron that really has none, as it does the metal SrVO₃, and VO₂, whose ions really pair."], "caution": "Some of these results are doubtful; see the notes after them.", "structure": {"cell": {"a": 6.129, "b": 7.69, "c": 11.643, "beta": 117.85}, "sites": [["Ba", "4e", 0.0266, 0.0043, 0.3029], ["Ba", "4e", 0.3154, 0.6564, 0.575], ["V", "4e", 0.3401, 0.2193, 0.5816], ["O", "4e", 0.1421, 0.178, 0.1353], ["O", "4e", 0.2467, 0.1739, 0.9268], ["O", "4e", 0.2905, 0.5078, 0.0825], ["O", "4e", 0.3358, 0.7407, 0.3316]], "relaxed_in": "r²SCAN+U (U = 1 eV on V)", "starting_structure": "a guess, made by putting other elements into another crystal's structure, and relaxing or resizing it with learned potentials"}, "values": {"gap_slope_with_pressure_meV_per_GPa": -2.8, "gap_slope_with_log_volume_eV": 0.19, "least_direct_gap_slope_with_log_volume_eV": 0.19, "log_moment_slope_with_log_volume": 0.14, "hydrostatic_bulk_modulus_GPa": 67.4}, "ground_state": {"method": "r²SCAN+U", "program": "dft", "energy_above_hull_meV_per_atom": 0, "band_gap_eV": 1.14, "magnetic_order": "antiferromagnetic", "kind_of_order_is_decided_in_this_method": false}, "notes_on_the_results": {"notes": ["With 2% less and more volume (steps of 0.02 in ln V), and the shape and atoms relaxed, in the same magnetic order, the pressure changes by +1.39 and −1.31 GPa, which is a bulk modulus of 67.4 GPa. Each 1% of volume changes a by 0.43%, b by 0.22% and c by 0.27%, and the angles too.", "The r²SCAN+U gap changes by −3 meV when squeezed and by +4 meV when stretched, so dE/d ln V is 0.19 eV and dE/dP is −2.8 meV per GPa.", "The least direct gap changes by −4 meV when squeezed and by +4 meV when stretched, so its dE/d ln V is 0.19 eV and its dE/dP is −2.9 meV per GPa.", "The integral of the spin density's size, which is 0.16 μB per atom, changes by −0.29% when squeezed and by +0.28% when stretched, so d ln m/d ln V is 0.14.", "A slope of under 1 eV in the volume is within the method's error, so even its sign is unsure.", "The remaining notes are on the crystal's structure and ground state.", "The crystal's relaxation began in space group Pna2_1 with 28 atoms in the primitive cell, and didn't keep that symmetry.", "The lowest calculated mixture of competing phases rests on the fitted energy of V, with which that metal's compounds are usually off by 0.1 eV for each of its atoms, and seldom by over 0.3. Alloys and other metal-rich compounds of V are left out in r²SCAN+U, and one of them might lower the mixture.", "The magnetic order is undecided, since the lowest states are too close to rank with confidence.", "The gap depends on the order: in r²SCAN+U and on the same k-points, another state, with a net moment of 1.0 μB per formula unit, has a gap that is 0.13 eV narrower."]}, "run_times": {"this_property": ["r²SCAN+U relaxation in a fixed cell, 9 runs (28 atoms, 90 k-points, spin-polarised): from 1.9 min (1 step) to 7.9 min (6 steps) on 16 vCPUs (Intel Xeon), summing to 43 min.", "r²SCAN+U single point with band energies, 3 runs (28 atoms, 90 k-points, bands at 30 k-points, spin-polarised): 94 s to 2.3 min each on 16 vCPUs (Intel Xeon), summing to 5.6 min.", "Together these used 13 vCPU-hours."]}}